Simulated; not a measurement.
{"formula": "Y2ZrS5", "space_group": "Cmcm", "property": "band gap", "method": {"name": "HSE06, without phonons or spin–orbit coupling, but for the values that name the coupling", "program": "dft", "known_error": "In our tests on 150 semiconductors to which it gave 1 to 4 eV, HSE06 missed the measured gap by 0.3 eV on average, and was up to about 1 eV too narrow in ionic ones."}, "notes": ["HSE06's band edges were sought on its k-mesh, at points where the ground state's bands lie at or near their edges, and where its own levels pointed to a narrower gap. So a place that symmetry doesn't fix is usually taken from those bands, and is only rough.", "Coordinates of k are in the reciprocal axes of the conventional cell."], "caution": "The crystal's structure or ground state is in some doubt; see the notes after the results.", "structure": {"cell": {"a": 5.204, "b": 12.984, "c": 12.7}, "sites": [["Y", "8f", 0, 0.1458, 0.0612], ["Zr", "4c", 0, 0.8064, 0.25], ["S", "4c", 0, 0.262, 0.25], ["S", "8f", 0, 0.0493, 0.6235], ["S", "8f", 0, 0.3115, 0.5814]], "relaxed_in": "r²SCAN+rVV10", "starting_structure": "a calculated one from the Alexandria database"}, "values": {"band_gap_eV": 2.56, "gap_type": "indirect", "valence_top_at": "Γ", "conduction_bottom_at": "near k = (0.17, 1, 0)", "least_direct_gap_eV": 2.63, "least_direct_gap_at": "Γ", "band_gap_with_spin_orbit_eV": 2.56}, "ground_state": {"method": "r²SCAN+rVV10", "program": "dft", "energy_above_hull_meV_per_atom": 120, "band_gap_eV": 1.97, "magnetic_order": "none"}, "notes_on_the_results": {"notes": ["Spin–orbit coupling doesn't change the gap in r²SCAN on this structure, and so is taken not to change HSE06's.", "The remaining notes are on the crystal's structure and ground state.", "The crystal lies 120 meV per atom above another structure of this formula, one from the Materials Project in space group Pnma."]}, "run_times": {"this_property": ["HSE06 single point with band energies (16 atoms, 24 k-points, bands at 6 k-points): 19 s on 16 vCPUs (AMD EPYC).", "r²SCAN single point, 2 runs (16 atoms): 11 s (24 k-points) and 21 s (80 k-points) on 4 vCPUs (AMD EPYC).", "r²SCAN single point with band energies (16 atoms, 24 k-points, bands at 50 k-points): 11 s on 16 vCPUs (AMD EPYC).", "r²SCAN single point with band energies (16 atoms, 24 k-points, bands at 11 k-points): 13 s on 4 vCPUs (AMD EPYC).", "r²SCAN+SOC single point with band energies (16 atoms, 24 k-points, with a search for the band edges over many further k-points): 11 s on 16 vCPUs (AMD EPYC).", "Together these used 14 vCPU-minutes.", "Of these, the runs added for a study of the band edges with spin–orbit coupling (methods run: r²SCAN, r²SCAN+SOC) used 8.9 vCPU-minutes.", "A calculation may also rest on runs that weren't added for it."]}}